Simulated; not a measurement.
{"formula": "BaAgAuIn", "space_group": "R3m", "property": "Bader charges", "method": {"name": "r²SCAN, with Bader's analysis of the density", "program": "our DFT code", "known_error": "In our tests on over 100 crystals, our DFT code's and VASP's mean charges of an element differed by 0.01 e in the median, and by about 0.3 e at most, in perchlorates, where our DFT code's match a calculation with all the electrons."}, "notes": ["A Bader charge is not an oxidation state: in a salt it's usually smaller, and in an alloy it also counts how the atoms share the space.", "Our own script averages the atoms' charges, and gives any maximum of the density on a bond between two like atoms of a non-metal or metalloid to those atoms.", "Electrons between the atoms, as in an electride, count as an atom's unless the density has a maximum there.", "The values leave out spin–orbit coupling."], "values": {"mean_charges_e": {"Ba": 1.31, "Ag": -0.46, "Au": -1.02, "In": 0.17}, "mean_basin_volumes_Å3": {"Ba": 30.0, "Ag": 26.1, "Au": 30.5, "In": 26.7}}, "structure": {"cell": {"a": 4.808, "c": 16.988}, "sites": [["Ba", "3a", 0, 0, 0], ["Ag", "3a", 0, 0, 0.1981], ["Au", "3a", 0, 0, 0.7992], ["In", "3a", 0, 0, 0.4976]], "relaxed_in": "r²SCAN", "starting_structure": "a calculated one from the Alexandria database"}, "ground_state": {"method": "r²SCAN", "program": "our DFT code", "energy_above_hull_meV_per_atom": 64, "magnetic_order": "none"}, "run_times": {"this_property": ["Our DFT code, r²SCAN single point with Bader charges (4 atoms, 1,936 k-points): 33 s on 4 vCPUs (AMD EPYC)."]}}